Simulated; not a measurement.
{"formula": "BaCu4SeS2", "space_group": "P4/mmm", "property": "effective masses", "method": {"name": "r²SCAN without spin–orbit coupling or phonons, as the bare bands' conductivity masses, averaged over each edge's carriers at 300 K", "program": "The DFT code and BoltzTraP2 26.3.1"}, "notes": ["A carrier's mass is the harmonic mean over directions.", "The distance to the next band is the least at one k-point, among the states within 0.1 eV of the edge.", "Spin–orbit coupling splits a degenerate valence top, and can make the holes' density-of-states mass lighter.", "Values are capped at 50 mₑ. A heavier mass is only rough, and the interpolation's noise can make it far too light.", "The remaining notes are on the crystal's structure and ground state.", "r²SCAN puts Cu's and Ag's filled d levels too high, so such a compound's gap is typically 0.6 to 1.1 eV too narrow, and can close."], "caution": "Some of these results are doubtful; see the notes after them.", "values": {"electron_mass_mₑ": 0.36, "electron_masses_by_direction_mₑ": {"in the ab plane": 0.24, "along c": "over 50"}, "electron_density_of_states_mass_mₑ": 0.78, "effective_density_of_conduction_states_at_300_K_per_cm3": 1.7e+19, "conduction_bottom_at": "Γ", "distance_to_the_next_conduction_band_eV": 0.69, "hole_mass_mₑ": 0.99, "hole_masses_by_direction_mₑ": {"in the ab plane": 0.68, "along c": 8.3}, "hole_density_of_states_mass_mₑ": 4.3, "effective_density_of_valence_states_at_300_K_per_cm3": 2.2e+20, "valence_top_at": "Γ", "distance_to_the_next_valence_band_eV": 0.0}, "structure": {"cell": {"a": 3.911, "c": 9.409}, "sites": [["Ba", "1a", 0, 0, 0], ["Cu", "4i", 0, 0.5, 0.3267], ["Se", "1b", 0, 0, 0.5], ["S", "2h", 0.5, 0.5, 0.1897]], "relaxed_in": "r²SCAN", "starting_structure": "a calculated one from the Alexandria database"}, "ground_state": {"method": "r²SCAN", "program": "dft", "energy_above_hull_meV_per_atom": 61, "magnetic_order": "none"}, "notes_on_the_results": {"notes": ["Electrons, whose edge lies at Γ: 0.24 mₑ in the ab plane and 75 along c, with a harmonic mean of 0.36. Their density-of-states mass, with all bands and valleys, is 0.78 mₑ. At the edge's own wavevector, the next band lies 0.69 eV higher. Among the states within 0.1 eV of the edge, that vertical distance is no smaller.", "Two bands meet at the valence top, to within 5 meV.", "The gap of these bands, 0.18 eV, is well under HSE06's with spin–orbit coupling, 0.71, so a light band's mass is probably too light."], "on_the_method": {"known_error": "These bands' gap is far from HSE06's, which our tests don't cover, and a light band's mass can then be off by a factor of two or more."}}, "run_times": {"this_property": ["r²SCAN single point with band energies, 3 runs (8 atoms, 144 k-points): from 8 s (bands at 1 k-point) to 20 s (bands at 140 k-points) on 4 vCPUs (AMD EPYC), summing to 40 s.", "r²SCAN single point with band energies, 4 runs (8 atoms, 144 k-points): from 11 s (bands at 248 k-points) to 14 s (bands at 320 k-points) on 16 vCPUs (AMD EPYC), summing to 50 s.", "BoltzTraP2, band interpolation and Boltzmann transport (8 atoms, 4 bands, 663 irreducible k-points): 25 s on 4 vCPUs (AMD EPYC).", "Together these used 18 vCPU-minutes."]}}